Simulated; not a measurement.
{"formula": "Ba4Mo3O10", "space_group": "I4/mmm", "property": "surface energy and work function", "of": {"face": "(1 0 1)", "terminations": ["O, with Ba at 0.27 Å, O at 0.55 Å, Ba at 0.82 Å and O at 1.19 Å beneath it as cut", "Ba, with O at 0.28 Å, Ba at 0.55 Å and O at 0.91 Å beneath it as cut"]}, "method": {"name": "r²SCAN on a slab", "program": "dft", "known_error": "In our r²SCAN tests on four faces of Fe and Ni, work functions were 0.25 to 1.0 eV too low, and Fe's mean surface energy matched measurement; other magnets' are untested."}, "notes": ["The slab was started in the crystal's magnetic order, and no other was tried at the face.", "The surface stress is rough: in our test on one face of a metal, it went from 0.8 to 1.9 N/m with the mesh and the thickness.", "The moments are sizes, for each element's outermost atoms, however deep those lie. Each is within a sphere whose radius is about 0.4 of its atom's shortest bond, so a change in that bond at the face changes the value by that alone.", "The cut breaks 26.5 Ba–O (2.82 to 2.88 Å) and 5.0 Mo–O (2.04 Å) bonds per nm², for the two new faces together.", "The slab's two sides differ, so its energy and stress are their means, and any pair of numbers is in the order of the terminations.", "The slab's atoms weren't shaken in DFT, so any distortion that orders the orbitals at the face may have been missed. In our tests with a U on six faces whose ions have a choice of orbitals, shaking lowered two surface energies, by 12 and 23%.", "The slab is bare and stoichiometric. A learned potential (PET-OMat) chose its cut and starting positions, from which r²SCAN relaxed it, with its middle held. A reconstruction may have been missed, and no other thickness was tried.", "The remaining notes are on the crystal's structure and ground state.", "Without a U, r²SCAN can turn an insulating oxide or halide with moments into a metal.", "r²SCAN can give a metal moments that are too large, or that the real one lacks, and can choose the wrong order."], "caution": "Some of these results are doubtful; see the notes after them.", "structure": {"cell": {"a": 4.046, "c": 29.723}, "sites": [["Ba", "4e", 0, 0, 0.2971], ["Ba", "4e", 0, 0, 0.4316], ["Mo", "2a", 0, 0, 0], ["Mo", "4e", 0, 0, 0.1375], ["O", "4c", 0, 0.5, 0], ["O", "4e", 0, 0, 0.0678], ["O", "4e", 0, 0, 0.2064], ["O", "8g", 0, 0.5, 0.1373]], "relaxed_in": "r²SCAN", "starting_structure": "a calculated one from the Alexandria database", "slab": {"atoms": 68, "thickness_A": 16.1, "surface_cell": {"a": 4.02, "b": 15.13, "gamma": 82.4}}}, "values": {"mean_surface_energy_J_per_m2": 1.22, "work_function_eV": [2.08, 1.57], "mean_tensile_surface_stress_averaged_over_directions_N_per_m": 1.6, "outer_atoms_move_out_from_slab_middle_A": [{"O": -0.2}, {"Ba": -0.22}], "moment_within_spheres_of_topmost_atoms_μB": [{"Mo": 0.86}, {"Mo": 0.91}], "their_moment_within_spheres_in_the_crystal_μB": [{"Mo": 0.9}, {"Mo": 0.9}]}, "ground_state": {"method": "r²SCAN", "program": "dft", "energy_above_hull_meV_per_atom": 2, "magnetic_order": "antiferromagnetic"}, "notes_on_the_results": {"notes": ["In r²SCAN+U (U = 2.7 eV on Mo) the crystal is a metal. Here it's relaxed and cut without the U, which our slabs keep only for closed shells, or for magnets with a clear gap. The slab's d or f electrons may still have settled in other orbitals than the crystal's, which isn't checked directly.", "Another cut of this face gives 1.23 J/m², as the mean of its two sides.", "The remaining notes are on the crystal's structure and ground state.", "In its magnetic order, a distortion strains the crystal by up to 0.7%, which is averaged out in the structure that is given."]}, "run_times": {"this_property": ["The learned potential PET-OMat, first guess at the structure, which DFT may not use (34 atoms): 10 s on 4 vCPUs (AMD EPYC).", "The learned potential PET-OMat, screening and relaxations of candidate slabs, 4 runs: from 70 s (at most 96 atoms, 1 face) to 5.0 min (at most 167 atoms, 3 faces) on 16 vCPUs (AMD EPYC), summing to 10 min.", "r²SCAN relaxation in a fixed cell, 5 runs (spin-polarised, cell with vacuum): from 43 s (34 atoms, 45 k-points, 5 steps) to 12 min (68 atoms, 27 k-points, 10 steps) on 16 vCPUs (AMD EPYC), summing to 37 min.", "r²SCAN single point, 8 runs (spin-polarised): from 58 s (34 atoms, 98 k-points, cell with vacuum) to 10 min (68 atoms, 56 k-points, cell with vacuum) on 16 vCPUs (AMD EPYC), summing to 48 min.", "Together these used 25 vCPU-hours.", "These runs were for 5 cuts of its faces together."]}}